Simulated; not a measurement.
{"formula": "Ta4Pd3S16", "space_group": "C2/m", "property": "one free layer's structure and bands, and the energy to peel it off the crystal", "method": {"name": "r²SCAN+rVV10", "program": "dft", "known_error": "In our tests its exfoliation energies lay within the wide scatter of measurements for three crystals and 35% under the one measurement for a fourth, and of gapless layers only graphene has been compared, whose work function it put 0.3 eV too low."}, "notes": ["The layer's values leave out spin–orbit coupling.", "The shortest contact between the crystal's layers is S–S.", "The layer was relaxed with about 14 Å of vacuum between its images, keeping its symmetry, and wasn't tested for distortions or unstable vibrations. Its cell is converged to about 0.3% by its stress, with any steps made between relaxations in fixed cells.", "The space group and the ground state are the bulk crystal's, as are the sizes of the errors in the later notes, though their warnings about the method hold for the layer too."], "caution": "The crystal's structure or ground state is in some doubt; see the notes after the results.", "structure": {"free_layer": {"layer_group_in_its_standard_setting": "c2/m11", "cell": {"a": 3.4, "b": 22.244, "gamma": 94.38}, "columns": ["element", "x", "y", "height_Å"], "atoms": [["Pd", 0.152, 0.3041, -0.213], ["Pd", 0.0, 0.0, 0.0], ["Pd", 0.848, 0.6959, 0.213], ["Ta", 0.7112, 0.4225, -0.22], ["Ta", 0.5753, 0.1506, -0.077], ["Ta", 0.4247, 0.8494, 0.077], ["Ta", 0.2888, 0.5775, 0.22], ["S", 0.6729, 0.3458, -1.777], ["S", 0.9198, 0.8395, -1.752], ["S", 0.2409, 0.4817, -1.403], ["S", 0.1055, 0.211, -1.395], ["S", 0.8064, 0.6129, -1.365], ["S", 0.0445, 0.0889, -1.33], ["S", 0.4747, 0.9494, -1.226], ["S", 0.3736, 0.7472, -1.039], ["S", 0.6264, 0.2528, 1.039], ["S", 0.5253, 0.0506, 1.226], ["S", 0.9556, 0.9111, 1.33], ["S", 0.1936, 0.3871, 1.365], ["S", 0.8945, 0.789, 1.395], ["S", 0.7591, 0.5183, 1.403], ["S", 0.0802, 0.1605, 1.752], ["S", 0.3271, 0.6542, 1.777]], "relaxed_in": "r²SCAN+rVV10"}, "bulk_crystal": {"cell": {"a": 19.388, "b": 3.41, "c": 15.664, "beta": 120.19}, "sites": [["Pd", "2a", 0, 0, 0], ["Pd", "4i", 0.1638, 0, 0.7064], ["Ta", "4i", 0.2814, 0, 0.4139], ["Ta", "4i", 0.4193, 0, 0.1466], ["S", "4i", 0.0149, 0, 0.2628], ["S", "4i", 0.1176, 0, 0.9877], ["S", "4i", 0.1137, 0, 0.5292], ["S", "4i", 0.1838, 0, 0.8699], ["S", "4i", 0.2299, 0, 0.2453], ["S", "4i", 0.3146, 0, 0.5995], ["S", "4i", 0.4302, 0, 0.3144], ["S", "4i", 0.4584, 0, 0.8778]], "relaxed_in": "r²SCAN+rVV10", "starting_structure": "a guess, made by putting other elements into another crystal's structure, and relaxing or resizing it with learned potentials"}}, "values": {"exfoliation_energy_meV_per_Å2": 21.0, "exfoliation_energy_meV_per_atom": 69, "layer_band_gap_eV": 0.0, "layer_work_function_eV": 5.65, "layer_magnetic_order": "none", "layer_thickness_between_outermost_nuclei_Å": 3.55, "layer_strain_when_freed_percent": {"least": -0.3, "greatest": 0.0}, "layer_spacing_in_the_crystal_Å": 5.92, "shortest_contact_between_layers_Å": 3.36}, "ground_state": {"method": "r²SCAN+rVV10", "program": "dft", "energy_above_hull_meV_per_atom": 60, "magnetic_order": "none"}, "notes_on_the_results": {"notes": ["The layer's bands touch or nearly do, so in this method any gap is under 0.05 eV.", "The remaining notes are on the crystal's structure and ground state.", "The ground state's bands, in r²SCAN+rVV10, touch or overlap only slightly, and that functional can close a real gap."]}, "run_times": {"this_property": ["r²SCAN+rVV10 single point, 14 runs (23 atoms): from 22 s (48 k-points, cell with vacuum) to 4.5 min (48 k-points, spin-polarised, cell with vacuum) on 16 vCPUs, summing to 20 min.", "r²SCAN+rVV10 relaxation in a fixed cell, 4 runs (23 atoms, 48 k-points, cell with vacuum): from 40 s (5 steps) to 67 s (9 steps) on 16 vCPUs, summing to 3.5 min.", "r²SCAN+rVV10 single point with band energies, 3 runs (23 atoms, 48 k-points, cell with vacuum): from 38 s (bands at 69 k-points) to 64 s (bands at 30 k-points) on 16 vCPUs, summing to 2.5 min.", "Together these used 6.9 vCPU-hours."]}}